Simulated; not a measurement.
{"formula": "SrMgB2O5", "space_group": "P2_1/c", "property": "Seebeck coefficient against doping and temperature", "of": {"carriers": "electrons"}, "method": {"name": "Boltzmann equation at a constant relaxation time, on HSE06's bands with spin–orbit coupling, as our own script fitted them to its levels and r²SCAN's", "program": "The DFT code and BoltzTraP2 26.3.1", "known_error": "In our only tests with gaps over 1 eV in r²SCAN, on three oxides and TiCoSb, whose gaps reach 2.2 eV, it fell short of all 14 measured coefficients, typically by a third. Our checks add no k-points between the lines that a note describes, so a value can occasionally be off by several times what they show, above all where many bands cross near an edge, as in a supercell."}, "notes": ["Each mass is that of one parabolic band with as many electrons and the same conductivity or Seebeck coefficient.", "The values without an axis are for grains of all orientations side by side. In so low a symmetry the axes are the conductivity's principal ones, which are found anew at each doping and temperature.", "While one sign of carrier conducts, the coefficient depends on how the relaxation time changes with energy, and not on its length. The second set of values has scattering in proportion to the density of states, which in doped crystals missed measurements by more, nearly always falling short, and sometimes had the wrong sign.", "The highest power factor is sought among the dopings of 10¹⁷ to 10²¹ per cm³ that give the coefficient the carriers' own sign, and leave the Fermi level within 0.5 eV of the gap.", "Doping only moves the Fermi level in the static crystal's bands, which is crude at 10²¹ per cm³. Phonon drag and polarons are left out, and whether the crystal can be so doped or so heated isn't calculated.", "The remaining notes are on the crystal's structure and ground state.", "The gap in r²SCAN is typically 20 to 30% too narrow, by our tests."], "structure": {"cell": {"a": 6.466, "b": 5.333, "c": 12.036, "beta": 102.59}, "sites": [["Sr", "4e", 0.1852, 0.1097, 0.1905], ["Mg", "4e", 0.347, 0.5857, 0.3945], ["B", "4e", 0.183, 0.0904, 0.4325], ["B", "4e", 0.3558, 0.6334, 0.1172], ["O", "4e", 0.1281, 0.1817, 0.8845], ["O", "4e", 0.1514, 0.6226, 0.8699], ["O", "4e", 0.2849, 0.082, 0.5493], ["O", "4e", 0.3774, 0.6036, 0.2303], ["O", "4e", 0.3978, 0.6493, 0.5666]], "relaxed_in": "r²SCAN", "starting_structure": "a calculated one from the Materials Project"}, "values": {"net_doping_per_cm3": [1e+18, 1e+19, 1e+20, 1e+21], "seebeck_coefficient_microvolt_per_K": {"300 K": [-403, -212, null, null], "600 K": [-493, -298, -124, null], "900 K": [-546, -349, -165, null]}, "seebeck_coefficient_with_scattering_by_density_of_states_microvolt_per_K": {"300 K": [-358, -172, null, null], "600 K": [-446, -252, null, null], "900 K": [-497, -301, -122, null]}, "seebeck_coefficient_by_axis_microvolt_per_K": {"best conducting": {"300 K": [-403, -213, null, null], "600 K": [-494, -299, null, null], "900 K": [-548, -351, null, null]}, "second": {"300 K": [-403, -212, null, null], "600 K": [-493, -297, null, null], "900 K": [null, null, null, null]}, "third": {"300 K": [-402, -211, null, null], "600 K": [null, null, null, null], "900 K": [null, null, null, null]}}, "conductivity_over_relaxation_time_1e18_per_ohm_m_s": {"300 K": [0.057, 0.57, null, null], "600 K": [0.056, 0.56, null, null], "900 K": [null, null, null, null]}, "conductivity_over_relaxation_time_by_axis_1e18_per_ohm_m_s": {"best conducting": {"300 K": [0.073, 0.73, 7.1, null], "600 K": [0.071, 0.71, null, null], "900 K": [0.07, 0.7, null, null]}, "second": {"300 K": [0.052, 0.52, null, null], "600 K": [0.051, 0.51, null, null], "900 K": [null, null, null, null]}, "third": {"300 K": [0.047, 0.46, null, null], "600 K": [null, null, null, null], "900 K": [null, null, null, null]}}, "fermi_level_above_the_conduction_band_bottom_eV": {"300 K": [-0.06, 0.01, 0.15, null], "600 K": [-0.17, -0.04, 0.14, null], "900 K": [-0.3, -0.12, 0.11, null]}, "conductivity_mass_in_electron_masses": {"300 K": [0.49, 0.5, null, null], "600 K": [0.51, 0.51, null, null], "900 K": [null, null, null, null]}, "seebeck_mass_in_electron_masses": {"300 K": [0.49, 0.49, null, null], "600 K": [0.5, 0.5, 0.5, null], "900 K": [0.5, 0.5, 0.51, null]}, "highest_power_factor_over_relaxation_time_1e10_W_per_m_K2_s": {"300 K": null, "600 K": null, "900 K": null}, "doping_at_that_power_factor_per_cm3": {"300 K": null, "600 K": null, "900 K": null}, "seebeck_coefficient_at_that_power_factor_microvolt_per_K": {"300 K": null, "600 K": null, "900 K": null}, "gap_of_these_bands_eV": 6.62}, "ground_state": {"method": "r²SCAN", "program": "dft", "energy_above_hull_meV_per_atom": 0, "magnetic_order": "none"}, "notes_on_the_results": {"notes": ["The bands are r²SCAN's, corrected by a fit to HSE06's own levels at 36 k-points. Near the edges the fit misses a point that is left out of it by about 3 meV, on average.", "The bands have a gap of 6.62 eV, against a gap of 5.52 eV in r²SCAN with spin–orbit coupling.", "Within 0.3 eV of their bottom, the conduction bands have minima at Γ (one valley).", "The sums count the calculated bands' states within 1.2 eV of the band edges, with BoltzTraP2's limit on the Fermi function's argument (fd._FD_XMAX) set to 60. For the second set, our script finds the mean squared velocity at each energy in bins of 0.005 meV, on up to eight randomly shifted k-meshes.", "BoltzTraP2 interpolated the bands from 1,208 k-points that symmetry leaves distinct, and misses further points near the edges by about 1 meV. The crystal's lattice planes lie up to 11.7 Å apart, so each k-point near a band edge was put on a line of 16 across the zone, at right angles to those planes. As a check, the sums were repeated with lines of half as many, and with a Fourier series that is smoother from one line to the next, each time with other random shifts. That changes the given tables of Seebeck coefficients and conductivities by 5% or less, with a coefficient's size taken as at least 86 μV/K and at most 500. Any that it changes by over 5%, or doesn't give, is null, as is an axis's coefficient wherever its conductivity is. So is any mass or power factor that rests on one, or itself changes by over 10%, or whose best doping isn't settled.", "A Seebeck coefficient is also null where the Fermi level would lie over 0.5 eV beyond the gap, which wasn't calculated."]}, "run_times": {"this_property": ["r²SCAN+SOC single point with band energies, 5 runs (36 atoms, 24 k-points): from 22 s (bands at 6 k-points) to 58 s (bands at 39 k-points) on 16 vCPUs (AMD EPYC), summing to 3.9 min.", "Gaussian-process model of a hybrid's correction to the bands, 3 runs: 1 to 2 s each on 4 vCPUs (AMD EPYC), summing to 5 s.", "HSE06+SOC single point with band energies, 5 runs (36 atoms, 12 k-points, bands at 6 k-points, light settings): 74 s to 1.8 min each on 32 vCPUs (AMD EPYC), summing to 7.9 min.", "r²SCAN+SOC single point with band energies, 16 runs (36 atoms, 24 k-points): from 90 s to 8.1 min (both of those: bands at 68 k-points) on 16 vCPUs (Intel Xeon), summing to 62 min.", "BoltzTraP2, band interpolation and Boltzmann transport, 3 runs (36 atoms, 21 bands): from 35 s (608 irreducible k-points) to 49 s (1,208 irreducible k-points) on 4 vCPUs (AMD EPYC), summing to 2.1 min.", "BoltzTraP2, band interpolation and search for valleys (36 atoms, 21 bands, 130 irreducible k-points): 3 s on 4 vCPUs (AMD EPYC).", "Together these used 22 vCPU-hours."]}}